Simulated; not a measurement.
{"formula": "C12H21ClN2O", "space_group": "P-1", "property": "relaxed structure and formation energy", "method": {"name": "r²SCAN+rVV10", "program": "dft", "known_error": "On molecular and organic crystals with hydrogen in our tests, none with a Hubbard U, it put 14 formation energies 0.1 eV per atom below their measured enthalpies, and made volumes 5% too small, on average. Its competing phases and elements may have used any of our builds. Put on one zero, their energies agreed within 0.13 meV per atom in nine of ten, but about one magnetic run in fifty ended in another state."}, "notes": ["The hull is built from a list of measured and predicted phases of these elements, in the same method. Most of those were relaxed by a learned potential and then loosely by DFT, which in a few left the potential's cell as it was.", "The formation energy leaves out zero-point energy, which matters with so much hydrogen, and in our tests those of compounds rich in N–H bonds lay 0.06 to 0.19 eV per atom below their measured enthalpies.", "The cohesive energy is relative to free atoms, and not to free molecules.", "An organic compound can lie far above the hull and still keep, since its bonds change only over high barriers.", "The groups are judged by their atoms' distances, and leave out bonds to metals.", "A label such as C1 counts that element's sites, in the structure's order.", "The formation energy is relative to graphite, H₂ molecules, O₂ molecules, N₂ molecules and Cl₂ molecules.", "Our list of phases has no other structure of this formula, so none was compared.", "In a crystal of molecules, the gap in r²SCAN+rVV10 was typically 35 to 45% narrower than by G₀W₀ in our tests."], "values": {"formation_energy_eV_per_atom": -0.234, "energy_above_hull_meV_per_atom": 113, "cohesive_energy_eV_per_atom": 4.43, "band_gap_eV": 4.15, "gap_is_direct": false, "least_direct_gap_eV": 4.16, "density_g_per_cm3": 1.3, "volume_Å3_per_atom": 8.42, "magnetic_order": "none", "covalent_groups_of_non_metals_per_formula_unit": {"C12H19N2": 1, "H2O": 1}, "dimensions_of_bonding": 0, "is_polar": false, "nearest_neighbours_Å": {"H–O": 0.98, "H–N": 1.04, "C–H": 1.08, "C–C": 1.39, "C–N": 1.43, "H–Cl": 2.04}, "neighbours": {"C1, C5, C7 and C10": "2 H at 1.09 to 1.10 Å (107 to 109° apart), 1 N at 1.46 to 1.49 Å and 1 C at 1.51 Å (N–C–C 110°)", "C2 and C8": "3 C at 1.39 to 1.50 Å", "C3": "2 C at 1.40 and 1.41 Å and 1 N at 1.43 Å", "C4 and C6": "3 H at 1.09 to 1.10 Å and 1 C at 1.50 Å", "C9, C11 and C12": "1 H at 1.08 to 1.09 Å and 2 C at 1.39 to 1.40 Å (C–C–C 120 to 121°)", "H1, H2, H3, H5, H6, H7, H8, H9, H10, H12, H13, H14, H16, H17, H18, H19 and H20": "1 C at 1.08 to 1.10 Å", "H4 and H11": "1 O at 0.98 Å, facing 1 Cl at 2.13 to 2.14 Å (O–H···Cl 163 to 172°)", "H15": "1 N at 1.05 Å, facing 1 O at 1.70 Å (N–H···O 175°)", "H21": "1 N at 1.04 Å, facing 1 Cl at 2.04 Å (N–H···Cl 167°)", "O": "2 H at 0.98 Å (105° apart)", "N1": "3 C (1 at 1.43, 1 at 1.46 and 1 at 1.47 Å)", "N2": "2 H at 1.04 and 1.05 Å (108° apart) and 2 C at 1.49 Å (C–N–C 112°)", "Cl": "1 H at 2.04 Å"}, "lowest_mixture_of_other_formulas": [{"formula": "CH4", "space_group": "I-43m", "share_of_atoms": 0.405, "formation_energy_eV_per_atom": -0.258, "structure_is_from": "the Materials Project"}, {"formula": "C", "share_of_atoms": 0.243}, {"formula": "NH3·H2O", "space_group": "Pbca", "share_of_atoms": 0.189, "formation_energy_eV_per_atom": -0.675}, {"formula": "NH4Cl", "space_group": "P-43m", "share_of_atoms": 0.162, "formation_energy_eV_per_atom": -0.706, "structure_is_from": "the Materials Project"}], "energy_above_that_mixture_meV_per_atom": 113}, "structure": {"cell": {"a": 7.447, "b": 9.267, "c": 10.192, "alpha": 73.95, "beta": 75.15, "gamma": 69.58}, "sites": [["C", "2i", 0.0443, 0.4298, 0.3352], ["C", "2i", 0.0766, 0.8205, 0.3255], ["C", "2i", 0.0942, 0.7377, 0.4622], ["C", "2i", 0.1157, 0.1177, 0.7225], ["C", "2i", 0.191, 0.1498, 0.3818], ["C", "2i", 0.2281, 0.9319, 0.0856], ["C", "2i", 0.238, 0.455, 0.26], ["C", "2i", 0.2436, 0.8442, 0.2317], ["C", "2i", 0.2753, 0.681, 0.504], ["C", "2i", 0.388, 0.1669, 0.306], ["C", "2i", 0.4238, 0.7848, 0.2745], ["C", "2i", 0.4395, 0.704, 0.4098], ["H", "2i", 0.0334, 0.576, 0.7408], ["H", "2i", 0.043, 0.4696, 0.6172], ["H", "2i", 0.1049, 0.1553, 0.8178], ["H", "2i", 0.0707, 0.3194, 0.0165], ["H", "2i", 0.1132, 0.1358, 0.3096], ["H", "2i", 0.1638, -0.0113, 0.7471], ["H", "2i", 0.1159, 0.0459, 0.0825], ["H", "2i", 0.1884, 0.8664, 0.0287], ["H", "2i", 0.2115, 0.0429, 0.4628], ["H", "2i", 0.2271, 0.1587, 0.6438], ["H", "2i", 0.2137, 0.4153, 0.9339], ["H", "2i", 0.2191, 0.5571, 0.1744], ["H", "2i", 0.2876, 0.6207, 0.6102], ["H", "2i", 0.3169, 0.4696, 0.3298], ["H", "2i", 0.3012, 0.3082, 0.1201], ["H", "2i", 0.3661, 0.952, 0.0298], ["H", "2i", 0.4197, 0.3418, 0.5578], ["H", "2i", 0.4725, 0.1725, 0.3767], ["H", "2i", 0.4704, 0.0696, 0.2535], ["H", "2i", 0.4475, 0.1997, 0.7999], ["H", "2i", 0.4992, 0.3306, 0.155], ["O", "2i", 0.2093, 0.3093, 0.9833], ["N", "2i", 0.0764, 0.2868, 0.4436], ["N", "2i", 0.3625, 0.3156, 0.1994], ["Cl", "2i", 0.2256, 0.6522, 0.8863]], "relaxed_in": "r²SCAN+rVV10", "before_relaxation": {"source": "a measured one from the Crystallography Open Database", "space_group": "P-1", "cell": {"a": 7.544, "b": 9.42, "c": 10.435, "alpha": 72.73, "beta": 74.15, "gamma": 70.25}, "sites": [["C", "2i", 0.0518, 0.4255, 0.3354], ["C", "2i", 0.0807, 0.8177, 0.3252], ["C", "2i", 0.0933, 0.739, 0.4613], ["C", "2i", 0.108, 0.1234, 0.7229], ["C", "2i", 0.1884, 0.1496, 0.3847], ["C", "2i", 0.2398, 0.9234, 0.0852], ["C", "2i", 0.2458, 0.4504, 0.2609], ["C", "2i", 0.2482, 0.8401, 0.2316], ["C", "2i", 0.27, 0.6847, 0.5031], ["C", "2i", 0.3859, 0.1656, 0.3099], ["C", "2i", 0.4238, 0.7829, 0.2748], ["C", "2i", 0.4345, 0.706, 0.4092], ["H", "2i", 0.0141, 0.582, 0.7316], ["H", "2i", 0.0266, 0.4838, 0.6227], ["H", "2i", 0.094, 0.1606, 0.8047], ["H", "2i", 0.0993, 0.3127, 0.0182], ["H", "2i", 0.1198, 0.141, 0.32], ["H", "2i", 0.1484, 0.0098, 0.7464], ["H", "2i", 0.1476, 0.0282, 0.0803], ["H", "2i", 0.2011, 0.8636, 0.0413], ["H", "2i", 0.204, 0.0561, 0.4575], ["H", "2i", 0.2087, 0.1594, 0.6514], ["H", "2i", 0.2152, 0.4005, 0.9474], ["H", "2i", 0.2299, 0.5429, 0.185], ["H", "2i", 0.277, 0.6341, 0.5955], ["H", "2i", 0.3114, 0.4642, 0.322], ["H", "2i", 0.3144, 0.3085, 0.1358], ["H", "2i", 0.3671, 0.9321, 0.0361], ["H", "2i", 0.4435, 0.3352, 0.561], ["H", "2i", 0.4582, 0.1695, 0.3749], ["H", "2i", 0.4588, 0.079, 0.2644], ["H", "2i", 0.4615, 0.2058, 0.7916], ["H", "2i", 0.4845, 0.327, 0.1661], ["O", "2i", 0.2138, 0.3121, 0.9901], ["N", "2i", 0.0792, 0.2842, 0.4447], ["N", "2i", 0.3675, 0.3128, 0.2031], ["Cl", "2i", 0.2218, 0.6568, 0.8835]]}}, "measured": ["Measured at 150 K: a = 7.544 Å, b = 9.420 Å, c = 10.435 Å, α = 72.73°, β = 74.15° and γ = 70.25° (Acta Crystallographica E, 2008; COD 2218638). The relaxed volume is 4.7% smaller. In the measured cell, the relaxed fractional coordinates put every atom but H within 0.10 Å of its measured place, and every H within 0.25 Å. A measured place of H is often rough, above all where it was found with X-rays, which hardly see H and put it too near the atom that it is bonded to."], "notes_on_the_results": {"notes": ["DFT reaches this structure both by itself and after a learned potential has taken the relaxation's first steps. No distortion of lower symmetry was looked for, except any that an order of spins or orbitals brings, so the crystal may be unstable against one.", "The strongest bonds, judged by their lengths, form separate C₁₂H₁₉N₂ and H₂O groups and single Cl atoms, and the shortest contact between those is H–O at 1.70 Å. Between atoms other than H it is O–N at 2.75 Å.", "No moments survive from a start with parallel spins.", "The band gap is indirect, from the zone-boundary point k = (0, 0.5, 0.5) to the zone-boundary point k = (0.5, 0.5, 0.5). The least direct gap lies at a point near k = (0.37, 0.5, 0.59). Here k is in the reciprocal axes of the conventional cell."]}, "run_times": {"relaxation_and_ground_state": ["The learned potential PET-MAD, first guess at the structure, which DFT may not use (74 atoms): 63 s on 4 vCPUs (AMD EPYC).", "r²SCAN+rVV10 single point, 2 runs (74 atoms, 18 k-points, spin-polarised): 12 to 24 s each on 16 vCPUs.", "r²SCAN+rVV10 relaxation, 4 runs (74 atoms): from 21 s (12 k-points, 13 steps) to 52 s (72 k-points, 2 steps) on 16 vCPUs, summing to 2.1 min.", "r²SCAN+rVV10 single point with band energies, 3 runs (74 atoms, 18 k-points): from 9 s (bands at 15 k-points) to 26 s (bands at 94 k-points) on 16 vCPUs (AMD EPYC), summing to 55 s.", "Together these used 62 vCPU-minutes."]}}